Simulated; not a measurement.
{"formula": "KMnScF6", "space_group": "P-31c", "property": "orbital make-up of the electronic states", "method": {"name": "r²SCAN+U (U = 1.7 eV on Mn), with Löwdin's projections of the states", "program": "our DFT code", "known_error": "In our tests on eleven compounds of Cr to Ni, VASP's U, which acts on other orbitals than our DFT code's, gave the d states 1 to 9 points more of the valence edge, in one made the lowest empty state another band's, and moved the d states' centre up by up to 0.4 eV and the anion's p down by up to 0.6 in the five where those were compared, while another choice of orbitals often changes a share by 10 to 60% of itself."}, "notes": ["Our DFT code projects the states on free atoms' orbitals, made orthogonal by Löwdin's method, and our own script averages over energy, so counts and shares are approximate.", "A shell's centre is the mean energy of the middle 80% of its filled states, over all its element's atoms, and its marks are the means around their 10% and 90% points. Its count includes its share of the bonds, so a formally empty shell has one too.", "What a shell has below the lowest energy that is counted, as in the 2s bands of N, O and F, is left out, so its count can be short.", "Energies are from the valence-band top, and states are counted down to −12 eV, or −17 for K 3p. A shell may have gaps between its marks, so its centre is a mean and needn't be a level. Weight in a distant band can pull a mark far out, and the centre too.", "The U lowers the filled states of the shell that it acts on and raises the empty ones, so these figures depend on its size.", "The shares of the highest filled and the lowest empty state are means over any states that are degenerate with them. Those within 0.3 eV can differ, since a flatter band nearby can outweigh that state.", "The d shell of Sc is wide enough to take in part of the neighbours' states, so its weight in the filled states can be too high.", "The remaining notes are on the crystal's structure and ground state.", "In our tests on five chlorides and bromides, the gap in r²SCAN with a U was up to 1.5 eV too narrow. We have tested no fluoride, whose gap may be several eV too narrow.", "r²SCAN+U can choose the wrong magnetic order, or give one to a crystal that really has none."], "caution": "Some of these results are doubtful; see the notes after them.", "structure": {"cell": {"a": 5.599, "c": 11}, "sites": [["K", "2b", 0, 0, 0], ["Mn", "2c", "1/3", "2/3", 0.25], ["Sc", "2d", "2/3", "1/3", 0.25], ["F", "12i", 0.0136, 0.3841, 0.6496]], "relaxed_in": "r²SCAN+U (U = 1.7 eV on Mn)", "starting_structure": "a calculated one from the Alexandria database"}, "values": {"filled_shells": {"K 3p": {"electrons_per_atom": 6.0, "centre_eV": -11.48, "lower_mark_eV": -11.5, "upper_mark_eV": -11.5}, "Mn 3d": {"electrons_per_atom": 5.1, "centre_eV": -1.57, "lower_mark_eV": -4.8, "upper_mark_eV": 0.0}, "Sc 3d": {"electrons_per_atom": 1.0, "centre_eV": -4.64, "lower_mark_eV": -5.2, "upper_mark_eV": -3.6}, "F 2p": {"electrons_per_atom": 5.7, "centre_eV": -3.96, "lower_mark_eV": -5.0, "upper_mark_eV": -3.1}}, "shares_within_0.3_eV_of_the_valence_band_top_percent": {"Mn 3d": 69, "F 2p": 28, "Sc 3d": 1, "the rest": 2}, "shares_within_0.3_eV_of_the_conduction_band_bottom_percent": {"Sc 3d": 45, "F 2p": 3, "the rest": 52}, "shares_of_the_highest_filled_state_percent": {"Mn 3d": 68, "F 2p": 30, "the rest": 2}, "shares_of_the_lowest_empty_state_percent": {"Sc 3d": 16, "F 2p": 1, "the rest": 83}, "other_spins_edge_below_the_valence_band_top_eV": 3.03, "other_spins_edge_above_the_conduction_band_bottom_eV": 0.34, "top_and_bottom_have_opposite_spins": false}, "ground_state": {"method": "r²SCAN+U", "program": "our DFT code", "energy_above_hull_meV_per_atom": 37, "magnetic_order": "ferromagnetic", "kind_of_order_is_decided_in_this_method": false}, "notes_on_the_results": {"notes": ["The highest energy at which K 3p holds most of the states is −11.41 eV, and the next band begins 5.95 eV above that.", "The rest of the states lies in shells that aren't named, such as most elements' outer s, or in no orbital, as between the atoms. At the conduction-band bottom it is so large that the named shells are a poor description. Most metals' empty p shells aren't projected on, so their neighbours' counts and shares take in part of that weight.", "The remaining notes are on the crystal's structure and ground state.", "The magnetic order is undecided, since the lowest states are too close to rank with confidence.", "The gap depends on the order: in r²SCAN+U and on the same k-points, another state, with opposed spins and no net moment, has a gap that is 0.15 eV wider."]}, "run_times": {"this_property": ["Our DFT code, r²SCAN+U single point with density of states (18 atoms, 75 k-points, 720-point k-mesh for the density of states, spin-polarised): 43 s on 16 vCPUs (Intel Xeon)."]}}